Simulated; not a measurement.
{"step": "(CH3)2NNH2* → N(CH3)2* + NH2*", "covered_by": "I*, 6 in the cell, or 5.3 a nm²", "face": "Mo(110)", "about": "Part of a network of reactions for the thermal atomic layer deposition of Mo on itself. The slab was cut from the crystal at rev-vdW-DF2's lattice (a = 3.149 Å), and is 6.7 Å thick, with its lowest 50% of atoms held. In rev-vdW-DF2's tests of this slab with Cl, CO and an adatom, a finer k-mesh than the energies' moved an energy of adsorption by up to 0.03 eV (1.5%), a wider cell (where the site was the same) by 0.02 eV (0.8%), and more held layers by 0.02 eV (0.9%), where the percentages are of those energies' mean size. ", "method": "Plane-wave PAW DFT in our DFT code. rev-vdW-DF2 made the structures and vibrations, from starts that learned potentials proposed, and r²SCAN+rVV10, optB88-vdW and RPBE are single points on those structures. optB88-vdW is close kin to rev-vdW-DF2, so their agreement shows little. RPBE has no dispersion, so it binds large fragments too weakly, to the slab and to each other. A star marks what is adsorbed. Energies are electronic, with no zero-point energy unless they say so. PET-MAD ran with D3 dispersion. The slab is Mo64, with its lowest 32 atoms held, in a cell of 1.12 nm² by 25 Å, with a dipole correction. Its k-mesh is 2×2 shifted for structures and 3×3 for energies, which are extrapolated from a Gaussian smearing of 0.2 eV. Each energy had a search for lower electronic states. rev-vdW-DF2's also tested for a magnet, and the other methods have spin only where it found one. In a bond or a structure the slab's atoms are marked (s) and the layer's (l), and z is from the slab's highest atom under the layer alone. Atoms count as bonded within 1.22 times the sum of their covalent radii plus 0.1 Å, and hollows of different stacking aren't told apart. Wavenumbers are with the slab held still, so by the reduced mass the stretch of a bond to one of its atoms is too low, by up to about half where that atom is much the lighter. The layer is held still too, so the stretch of a heavy atom's bond to one of its light atoms can be several times too low. The layer's copies are spectators, and whatever the equation names is added to them. Every structure has that same count, which stay whole on the slab but are arranged anew, and its energy is taken against the layer alone, as its own search arranged it, which needn't be the lowest way. What is added can squeeze the spectators into the rest of a small cell, which can cost more than on a wide face at this coverage. Only a metal atom that is added, bare or in a complex, may bond to spectators, and not if one of its ligands is their like. Any other bond to one counts as another species, and so as another step. Whether such a layer would form, or last at a process's temperature, isn't tested here. Each reactant and product is at its lowest found, in a cell of its own with the whole layer.", "the_layer_alone_in_rev-vdW-DF2": {"copies_by_their_bonds": {"I to 3 Mo": 6}}, "search": "The learned potential PET-MAD began 18 scans and 40 guesses with the bonds half made, tried tops in 112 further arrangements of the spectators, and refined the lowest. DFT tried 2 of its lowest paths, and a lower one may exist. Moves between sites, of the spectators too, are taken to be faster than the step.", "known_errors": ["Against 15 barriers of small molecules on Ru, Rh, Ir and NiAl, derived from measurements (three are those of functionals that match molecular beams, one of them RPBE), the mean absolute error was 0.41 eV (46% of the mean size) in rev-vdW-DF2, 0.50 (55%) in r²SCAN+rVV10, 0.35 (39%) in optB88-vdW and 0.16 (18%) in RPBE. On average rev-vdW-DF2 put the 7 from the gas 0.56 eV (77%) too low, the 5 splittings on the surface 0.29 eV (31%) too low and the 3 recombinations 0.28 eV (22%) too high. In rev-vdW-DF2, 29 differences between them of over 0.2 eV (0.87 on average) were 58% off, and 86% had the right sign. So rev-vdW-DF2 missed our pass mark (0.2 eV and 25%, with differences under 50% off and 85% right in sign). RPBE met it. Trends between faces are barely tested. No measured case had a halogen, a precursor or a large ligand, or was on Mo or a silicide.", "That check is of clean faces. Among spectators only two values were checked, water's binding among O on Ru and CO's barrier to burning among O on Rh (with 0.44 of a layer, against the measured 0.5), and the mean absolute error was 0.18 eV (20% of the mean size) in rev-vdW-DF2, 0.33 (37%) in r²SCAN+rVV10, 0.18 (21%) in optB88-vdW and 0.27 (30%) in RPBE. These are too few for a pass.", "A lower arrangement may exist. A fragment that is no step's reactant has seldom had such a start.", "Of 161 random states and tops on covered faces, a search twice as long from another seed found one lower by over 0.1 eV for 29 (18%), by 1.12 eV at most, and only a higher one for 25. It found one for 1 of the 2 that had none.", "In 14 random cases with no spin in the narrower cells, VASP's r²SCAN+rVV10 gave the saddles' heights over their two ends within 0.008 eV of this program's on average (1.0% of their mean size), and 0.04 eV at worst."], "outcome": "The top is a saddle that was converged on DFT's forces, with a negative curvature along its mode. DFT relaxations from its two sides gave the structures before and after it. Those could stop at 0.05 eV/Å, so either may be a shelf and no true minimum.", "top_above_the_reactants_eV": {"covered": {"rev-vdW-DF2": 0.77, "r²SCAN+rVV10": 0.88, "optB88-vdW": 0.76, "RPBE": 1.23, "range": "0.47 eV, 52% of their mean size (0.12 eV without RPBE)"}, "clean": {"rev-vdW-DF2": 0.34, "r²SCAN+rVV10": 0.45, "optB88-vdW": 0.29, "RPBE": 0.32}}, "top_above_the_free_molecule_eV": {"covered": {"rev-vdW-DF2": -0.19, "r²SCAN+rVV10": -0.25, "optB88-vdW": -0.25, "RPBE": 1.47, "range": "1.72 eV, 319% of their mean size (0.06 eV without RPBE)", "signs": "differ, but only by RPBE's"}, "clean": {"rev-vdW-DF2": -1.44, "r²SCAN+rVV10": -1.52, "optB88-vdW": -1.51, "RPBE": -0.29}}, "rise_of_the_top_from_the_clean_face_eV": {"rev-vdW-DF2": 1.25, "r²SCAN+rVV10": 1.27, "optB88-vdW": 1.25, "RPBE": 1.76, "range": "0.51 eV, 37% of their mean size (0.02 eV without RPBE)", "signs": "agree"}, "rates": {"about": "By transition-state theory, at kT/h over the highest in free energy of the top and the two sides, with no tunnelling, diffusion or count of equivalent paths. Where two fragments meet, a constant is per site, and is to be multiplied by both coverages. The adsorbate's atoms vibrate harmonically on a rigid slab, with imaginary modes and those under 50 cm⁻¹ raised to that, which understates the entropy of what is loosely bound. They leave out the layer's own vibrations and the entropy of its arrangements. The products apart have no energy here, so no rise to them is counted.", "°C": [200, 300, 400], "forward": {"rev-vdW-DF2_zero_point_change_to_the_top_eV": -0.07, "rev-vdW-DF2_prefactor_over_the_top_at_300_°C_per_s": "1.2e+12", "log10_rate_constant_per_s": {"rev-vdW-DF2": [4.6, 5.9, 6.9], "r²SCAN+rVV10": [3.3, 4.9, 6.0], "optB88-vdW": [4.7, 6.0, 6.9], "RPBE": [-0.3, 1.9, 3.4], "range": [5.0, 4.1, 3.5], "range_without_RPBE": [1.4, 1.1, 0.9]}}, "from_the_gas": {"about": "Of an ideal gas that is trapped at every collision, and then either leaves or takes this step, on 15 sites a nm². It assumes a free way to where the path begins, which may be a ready hole in the layer, so the real chance may be orders of magnitude lower.", "collisions_per_site_and_s_at_10_Pa": [10000.0, 9500.0, 8700.0], "log10_chance_per_collision_if_the_way_in_is_free": {"rev-vdW-DF2": [-3.6, -3.9, -4.0], "r²SCAN+rVV10": [-3.0, -3.3, -3.5], "optB88-vdW": [-2.9, -3.3, -3.5], "RPBE": [-21.3, -18.4, -16.4], "range": [18.4, 15.1, 12.9], "range_without_RPBE": [0.7, 0.6, 0.5]}}}, "in_rev-vdW-DF2": {"apart": {"(CH3)2NNH2*": "N to 1 Mo"}, "along_the_path": {"before": {"eV_against_the_top_on_the_structures_mesh": -0.41, "parting_N5–N10_Å": 1.48, "bonded": "N to 1 Mo (×2)"}, "top": {"eV_against_the_top_on_the_structures_mesh": 0.0, "parting_N5–N10_Å": 1.88, "bonded": "N to 1 Mo (×2)"}, "after": {"eV_against_the_top_on_the_structures_mesh": -2.08, "parting_N5–N10_Å": 3.66, "bonded": "N to 1 Mo; N to 2 Mo"}}, "at_the_top": {"bonds_to_the_slab_Å": {"N5–Mo(s)": [2.26], "N10–Mo(s)": [2.12]}, "own_bonds_Å": {"C1–N5": 1.46, "N5–C6": 1.46}, "bader_charge_e": -0.28, "bader_charges_e": {"C1": 0.3, "N5": -0.82, "C6": 0.29, "N10": -0.89}, "work_function_eV": {"the_layer_alone": 4.17, "with_it": 3.74}, "wavenumbers_cm-1": "486i 136 145 182 194 206 261 298 334 367 479 507 545 847 897 946 980 1053 1105 1139 1179 1363 1389 1403 1410 1428 1430 1447 2877 2883 2948 2972 3062 3067 3225 3326", "to_the_nearest_spectators_Å": ["H11–I(l) 2.54", "H4–I(l) 2.69", "H12–I(l) 2.69"], "structure_Å": "C1 0.00 0.00 3.27; H2 0.66 -0.17 4.14; H3 -1.03 0.14 3.64; H4 0.30 0.91 2.74; N5 0.02 -1.15 2.37; C6 -0.35 -2.31 3.17; H7 -1.37 -2.16 3.55; H8 0.32 -2.43 4.05; H9 -0.35 -3.23 2.57; N10 1.85 -1.25 1.98; H11 2.05 -2.13 2.49; H12 2.20 -0.47 2.55; Mo(s) -0.30 -1.17 0.13; Mo(s) 2.47 -1.25 -0.05; I(l) 2.14 -4.66 2.24; I(l) 1.75 3.13 2.28; I(l) 4.70 0.53 2.56"}}, "notes": ["In RPBE the reactant lies above the free molecule at this structure, so barriers and rates from that state mean little there."], "doubts": ["The barrier to getting through the layer from the gas has no estimate here, and may be what limits this step."], "run_times": ["a search for a fragment's layers with the learned potential PET-MAD (74 atoms): 528 s on 16 vCPUs (AMD EPYC).", "anneals by molecular dynamics, and relaxations with a learned potential, and not DFT (70 atoms): 91 s on one shared H100.", "relaxations with a learned potential, and not DFT (70 atoms): 1 s on one shared H100.", "rev-vdW-DF2 relaxation of a slab in our DFT code, 5 runs (70 atoms): 46 to 147 s each on 16 vCPUs (AMD EPYC, Intel Xeon).", "rev-vdW-DF2 single point on a slab in our DFT code, with a search for lower electronic states, 4 runs (70 to 82 atoms): 30 to 649 s each on 16 vCPUs (AMD EPYC).", "a search for a fragment's poses with the learned potential PET-MAD (76 atoms): 251 s on 16 vCPUs (AMD EPYC).", "a search for a step's saddles with the learned potential PET-MAD, 2 runs (76 to 82 atoms): 866 to 1,789 s each on 16 vCPUs (AMD EPYC).", "a search for a fragment's poses among spectators with the learned potential PET-MAD (82 atoms): 327 s on 16 vCPUs (Intel Xeon).", "rev-vdW-DF2 search for a saddle and its ends in our DFT code, with the learned potential PET-MAD choosing the steps (82 atoms): 1,799 s on 16 vCPUs (Intel Xeon).", "r²SCAN+rVV10 single point on a slab in our DFT code, with a search for lower electronic states, 2 runs (70 to 82 atoms): 282 to 316 s each on 16 vCPUs (AMD EPYC).", "optB88-vdW single point on a slab in our DFT code, with a search for lower electronic states, 2 runs (70 to 82 atoms): 74 to 159 s each on 16 vCPUs (AMD EPYC, Intel Xeon).", "RPBE single point on a slab in our DFT code, with a search for lower electronic states, 2 runs (70 to 82 atoms): 58 to 66 s each on 16 vCPUs (AMD EPYC).", "rev-vdW-DF2 force constants of an adsorbate by finite differences in our DFT code, 2 runs (82 atoms): 925 to 1,066 s each on 16 vCPUs (AMD EPYC)."]}